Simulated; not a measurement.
{"formula": "ThCN", "space_group": "C2/m", "property": "large polarons", "method": {"name": "r²SCAN, by Fröhlich's model and Feynman's solution of it, from the band masses, the Born charges and the vibrations at Γ", "program": "dft", "known_error": "In our tests on six simple semiconductors and halides, the electrons' coupling lay within 20% of the value that follows from measurements in five (listed by Devreese, arXiv:cond-mat/0004497) and was half of it in CuCl (whose measured phonon we took from memory), and holes, edges of d or f bands and compounds of Pb, Bi or Po weren't tested."}, "notes": ["Spin–orbit coupling is left out. Where an edge is made of the levels of Th, other than s levels, it can change that carrier's mass severalfold, and the other values change with the mass.", "Masses are in electron masses, at the polar phonons' energy from each band edge, and α is the Fröhlich coupling. The model leaves out short-range forces, which can trap a carrier whatever its α.", "Here k is in the reciprocal vectors of the cell that is given.", "The remaining notes are on the crystal's structure and ground state.", "The gap in r²SCAN is typically 20 to 30% too narrow, by our tests."], "values": {"electron_frohlich_coupling": null, "electron_polaron_binding_meV": null, "electron_polaron_mass_m_e": null, "hole_frohlich_coupling": 1.74, "hole_polaron_binding_meV": 110, "hole_polaron_mass_m_e": 1.7, "mean_longitudinal_polar_phonon_meV": 63}, "structure": {"cell": {"a": 7.004, "b": 3.966, "c": 7.352, "beta": 94.67}, "sites": [["Th", "4i", 0.1811, 0, 0.1997], ["C", "4i", 0.4647, 0, 0.5756], ["N", "4i", 0.1543, 0, 0.8774]], "relaxed_in": "r²SCAN", "starting_structure": "a calculated one from the Materials Project"}, "ground_state": {"method": "r²SCAN", "program": "dft", "energy_above_hull_meV_per_atom": 30, "magnetic_order": "none"}, "notes_on_the_results": {"notes": ["ε∞ is 6.55 and ε₀ is 19.5, and 1/ε∞ − 1/ε₀, as a mean over directions, is 0.101. The longitudinal polar modes that screen most lie between 36 and 75 meV.", "Electrons, at the zone-boundary point k = (0, 0, 0.5): the conductivity mass is 1.9, and α uses ⟨√m⟩² = 3.9. Summed over the polar modes, α is 2.97, and with a mean phonon of 62 meV the length √(ħ/2mω) is 3.9 Å. The polaron is bound by 193 meV, and its mass is 6.1. With the band's anisotropy, the coupling adds to the polaron's mass, to first order, as α = 5.35 would in a round band. By direction and band, the masses run from about 0.72 to 32 or more, so one mass stands for them only roughly. So heavy a carrier, with so short a length, may really be a small polaron, which this model doesn't describe. The conductivity mass and the polaron's mass are unsure, since they depend on how the band is interpolated and averaged between the calculated directions. The band is no ellipsoid, and by a rough estimate its warping could change the polaron's mass by over a fifth. None of these numbers for the electrons counts as a value, since in r²SCAN another valley, or a flat stretch of the band, lies within 0.05 eV of their edge, and the model leaves that out.", "Holes, at a point near k = (0, 0.65, 0): the conductivity mass is 1.0, and α uses ⟨√m⟩² = 1.4. Summed over the polar modes, α is 1.74, and with a mean phonon of 62 meV the length √(ħ/2mω) is 6.7 Å. The polaron is bound by 110 meV, and its mass is 1.7. With the band's anisotropy, the coupling adds to the polaron's mass, to first order, as α = 2.49 would in a round band. By direction and band, the masses run from about 0.61 to 70 or more, so one mass stands for them only roughly. Many carriers would lie further from the edge than the band was followed, so the conductivity mass and the polaron's mass are rough.", "Each band within 0.12 eV of an edge is calculated out to 0.4 Å⁻¹ from it, and interpolated smoothly between the calculated directions. The conductivity mass is from the carriers' mean squared speed in those bands, by Boltzmann's weights. Their kT is set to two fifths of the phonons' energy, so that a parabolic band's current would be carried at that energy.", "For the coupling and the range of masses, a band is taken as a parabola in each direction, which understates α and the polaron's mass where it flattens further out. Where it doesn't reach the phonons' energy, the parabola is fitted where it comes nearest to that, and is rough. In the coupling, a split-off band counts by its Boltzmann factor at 300 K, or is left out if it's over 0.04 eV away and flat in some direction. A polaron's mass is the conductivity mass times the factor that Feynman's whole solution gives for the ellipsoid that best fits its band."]}, "run_times": {"this_property": ["r²SCAN DFPT Γ-point phonons, permittivity and Born charges with their ground state (6 atoms, 147 k-points, further k-points of its own for the field's response): 33 s on 16 vCPUs (Intel Xeon).", "r²SCAN single point with band energies, 3 runs (6 atoms, 96 k-points): from 12 s (bands at 1 k-point) to 20 s (bands at 197 k-points) on 4 vCPUs (Intel Xeon), summing to 48 s.", "Together these used 12 vCPU-minutes."]}}